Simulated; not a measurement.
{"formula": "Na4HfO4", "space_group": "P-1", "property": "relaxed structure and formation energy", "method": {"name": "r²SCAN", "program": "dft", "known_error": "On oxides and halides in our tests, it missed measured formation enthalpies by 0.07 eV per atom and volumes by 1% on average. Its competing phases and elements may have used any of our builds. Put on one zero, their energies agreed within 0.13 meV per atom in nine of ten, but about one magnetic run in fifty ended in another state."}, "notes": ["A learned potential took the relaxation's first steps, and DFT finished it. No distortion of lower symmetry was looked for, except any that an order of spins or orbitals brings, so the crystal may be unstable against one.", "The values with spin–orbit coupling rest on a further run, with no atom moved. All the others leave it out.", "The hull is built from a list of measured and predicted phases of these elements, in the same method. Most of those were relaxed by a learned potential and then loosely by DFT, which in a few left the potential's cell as it was.", "In our tests the cohesive energies of 22 transition metals missed by 0.4 eV per atom on average, and a compound carries its elements' errors in proportion.", "A label such as Na1 counts that element's sites, in the structure's order.", "The formation energy is relative to bcc Na, hcp Hf and O₂ molecules.", "Our list of phases has no other structure of this formula, so none was compared.", "The gap in r²SCAN is typically 20 to 30% too narrow, by our tests."], "structure": {"cell": {"a": 5.892, "b": 5.909, "c": 8.804, "alpha": 82.49, "beta": 71.39, "gamma": 68.22}, "sites": [["Na", "2i", 0.0198, 0.2645, 0.439], ["Na", "2i", 0.1112, 0.7176, 0.1947], ["Na", "2i", 0.2589, 0.2385, 0.008], ["Na", "2i", 0.4349, 0.2459, 0.5974], ["Hf", "2i", 0.3397, 0.7202, 0.7649], ["O", "2i", 0.1287, 0.5178, 0.8052], ["O", "2i", 0.2042, 0.984, 0.622], ["O", "2i", 0.3235, 0.4744, 0.3703], ["O", "2i", 0.3478, 0.8375, 0.9592]], "relaxed_in": "r²SCAN", "before_relaxation": {"source": "a calculated one from the Open Quantum Materials Database", "space_group": "P-1", "cell": {"a": 5.868, "b": 5.892, "c": 8.812, "alpha": 82.67, "beta": 71.32, "gamma": 68.43}, "sites": [["Na", "2i", 0.0229, 0.2632, 0.438], ["Na", "2i", 0.1129, 0.7181, 0.1951], ["Na", "2i", 0.2591, 0.24, 0.007], ["Na", "2i", 0.4378, 0.2453, 0.5979], ["Hf", "2i", 0.3382, 0.7214, 0.7651], ["O", "2i", 0.1252, 0.5183, 0.806], ["O", "2i", 0.2029, 0.9851, 0.6219], ["O", "2i", 0.3241, 0.4756, 0.3702], ["O", "2i", 0.3464, 0.8387, 0.9605]]}}, "values": {"formation_energy_eV_per_atom": -2.306, "energy_above_hull_meV_per_atom": 45, "cohesive_energy_eV_per_atom": 4.75, "band_gap_eV": 3.46, "gap_is_direct": false, "least_direct_gap_eV": 3.5, "density_g_per_cm3": 4.12, "volume_Å3_per_atom": 14.99, "magnetic_order": "none", "formation_energy_with_spin_orbit_eV_per_atom": -2.306, "band_gap_with_spin_orbit_eV": 3.45, "least_direct_gap_with_spin_orbit_eV": 3.48, "dimensions_of_bonding": 3, "is_polar": false, "nearest_neighbours_Å": {"Hf–O": 1.95, "Na–O": 2.29}, "neighbours": {"Na1 and Na4": "5 O at 2.34 to 2.64 Å [distorted NaO₅ square pyramid]", "Na2 and Na3": "4 O at 2.29 to 2.40 Å [NaO₄, with angles of 87 to 123°]", "Hf": "4 O (2 at 1.95 and 2 at 1.96 Å) [HfO₄ tetrahedron, angles 104 to 114°]", "O1, O2 and O3": "1 Hf at 1.95 to 1.96 Å and 5 Na at 2.31 to 2.64 Å", "O4": "1 Hf at 1.95 Å and 3 Na (1 at 2.29 and 2 at 2.30 Å)"}, "shortest_distances_of_other_pairs_Å": {"Na–Na": 3.02, "Na–Hf": 3.05}, "lowest_mixture_of_other_formulas": [{"formula": "Na2HfO3", "space_group": "C2/c", "share_of_atoms": 0.667, "formation_energy_eV_per_atom": -2.848, "structure_is_by_analogy": true}, {"formula": "Na2O", "space_group": "Fm-3m", "share_of_atoms": 0.333, "formation_energy_eV_per_atom": -1.356, "structure_is_from": "the Materials Project"}], "energy_above_that_mixture_meV_per_atom": 45}, "notes_on_the_results": {"notes": ["Through its 4 to 5 O, each Na shares edges with 2 to 7 Na and 0 to 2 Hf, and corners with 6 to 8 Na (Na–O–Na 84 to 167°) and 1 to 4 Hf. Through its 4 O, Hf shares edges with 3 Na, and corners with 12 Na.", "The relaxed crystal is itself among the listed phases, one built by analogy with a form of Na₄TiO₄.", "No moments survive from a start with parallel spins.", "The band gap is indirect, from a point near k = (0.46, 0.53, 0.16) to Γ. The least direct gap lies at Γ. Here k is in the reciprocal axes of the conventional cell."]}, "run_times": {"relaxation_and_ground_state": ["The learned potential PET-MAD, first guess at the structure, which DFT may not use (18 atoms): 15 s on 4 vCPUs (AMD EPYC).", "r²SCAN single point, 2 runs (18 atoms): 8 s (32 k-points, spin-polarised) and 10 s (168 k-points) on 16 vCPUs.", "r²SCAN single point (18 atoms, 24 k-points): 16 s on 4 vCPUs (Intel Xeon).", "r²SCAN relaxation (18 atoms, 32 k-points, 5 steps): 13 s on 16 vCPUs (Intel Xeon).", "r²SCAN single point with band energies, 2 runs (18 atoms, 32 k-points): 10 s (bands at 37 k-points) and 17 s (bands at 145 k-points) on 16 vCPUs (Intel Xeon).", "r²SCAN single point with band energies (18 atoms, 32 k-points, bands at 15 k-points): 19 s on 4 vCPUs (Intel Xeon).", "r²SCAN+SOC single point with band energies (18 atoms, 24 k-points, bands at 14 k-points): 20 s on 16 vCPUs (Intel Xeon).", "Together these used 24 vCPU-minutes."]}}